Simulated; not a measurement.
{"formula": "Ba4PS2", "space_group": "Cmcm", "property": "Bader charges", "method": {"name": "r²SCAN+rVV10, with Bader's analysis of the density", "program": "our DFT code", "known_error": "In our tests on over 100 crystals, our DFT code's and VASP's mean charges of an element differed by 0.01 e in the median, and by about 0.3 e at most, in perchlorates, where our DFT code's match a calculation with all the electrons."}, "notes": ["Sites are numbered by element in the order of the structure's list, and are given only where an element's atoms differ by 0.05 e or more.", "A Bader charge is not an oxidation state: in a salt it's usually smaller, and in an alloy it also counts how the atoms share the space.", "Our own script averages the atoms' charges, and gives any maximum of the density on a bond between two like atoms of a non-metal or metalloid to those atoms.", "The remaining notes are on the crystal's structure and ground state.", "r²SCAN+rVV10 can choose the wrong magnetic order, or give one to a crystal that really has none."], "structure": {"cell": {"a": 4.527, "b": 14.703, "c": 15.005}, "sites": [["Ba", "4a", 0, 0, 0], ["Ba", "4c", 0, 0.4573, 0.25], ["Ba", "8f", 0, 0.2754, 0.6275], ["P", "4c", 0, 0.1155, 0.25], ["S", "8f", 0, 0.3655, 0.0585]], "relaxed_in": "r²SCAN+rVV10", "starting_structure": "a calculated one from the Alexandria database"}, "values": {"mean_charges_e": {"Ba": 1.27, "P": -1.94, "S": -1.49}, "charges_of_unlike_sites_e": {"Ba1": 1.4, "Ba2": 1.18, "Ba3": 1.25}, "mean_basin_volumes_Å3": {"Ba": 31.6, "P": 46.7, "S": 36.7}, "electrons_outside_the_atoms_per_formula_unit": null}, "ground_state": {"method": "r²SCAN+rVV10", "program": "our DFT code", "energy_above_hull_meV_per_atom": 76, "magnetic_order": "antiferromagnetic"}, "notes_on_the_results": {"notes": ["The density has maxima away from the nuclei, whose electrons belong to no atom.", "Some maxima of the density away from the nuclei are so faint that a small change of the density could remove them, so we give no value for the electrons outside the atoms. Summed over a formula unit's atoms, the charges equal the number of those electrons, so the mean charges share that doubt.", "The remaining notes are on the crystal's structure and ground state.", "Each spin is spread over several atoms or lies between them. The spin density's absolute value adds up to 0.86 μB per formula unit, and the moments within atomic spheres, without their signs, to 0.16. The state that counts as parallel spins has a net moment of 0.97 μB per formula unit. DFT often gives a metal weak moments that the real one lacks, so this one's may not be real."]}, "run_times": {"this_property": ["Our DFT code, r²SCAN+rVV10 single point with Bader charges (14 atoms, 192 k-points, spin-polarised): 6.5 min on 4 vCPUs (Intel Xeon)."]}}